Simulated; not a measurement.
{"material": "amorphous Ba₂Nd₂O₅ on 4H-SiC", "family": "amorphous insulators on GaN and silicon carbide", "design": {"channel": "4H-SiC", "host": "Nd", "guest": "Ba", "share": 0.5, "nitrogen": 0}, "what": "one periodic stack of amorphous Ba₂Nd₂O₅ and 4H-SiC(0001), with two interfaces", "formula": "Ba18Nd18C120H24O57Si120", "method": "Quenched from the melt with the learned potential PET-MAD, and partly relaxed in r²SCAN (our DFT code) with the channel's inner planes held. The barriers use this stack's line-up, HSE06 edges for the channel, and dielectric-dependent PBE0 edges for the vibrating glass. The channel is two mirrored halves, whose backs are capped with hydrogen and face each other across a gap.", "check_against_measurements": {"summary": "Barriers for holes were compared with 18 photoemission values from three groups, mostly of simple oxides on GaN. A change of insulator within one group's values was 0.63 eV off, against 1.03 eV for predicting no change, but among the metal oxides alone it was hardly better than predicting no change. Barriers for electrons failed the same check (1.6 eV off, no better than no change), and oxynitrides, the interface's own dipole and the other properties are unchecked.", "properties": {"barrier for holes": {"bar": "missed, with an error in a change of 0.63 eV, where 0.5 was allowed and predicting no change gives 1.03", "least_change_taken_as_resolved": "0.65 eV"}}, "failed": {"barrier for electrons": "an error in a change of 1.63 eV, against a bar of 0.50 and 1.60 for predicting no change"}}, "known_limit": "Against 12 measured cases on GaN and SiC, ten of this method's conduction edges were within about 0.8 eV, as often high as low. MgO's was about 3 eV too low, and that of an oxide of Al and Ti 1.5 eV too high. So a change in the barrier for electrons between insulators was no better than predicting none. Where our DFT code holds a lanthanide's 4f shell in the core, it uses pslibrary's PAW files with an added f projector. That projector was set by agreement with VASP, so a repeat in VASP isn't wholly independent.", "caveats": ["The learned potential treated Nd as La. DFT has Nd with its 4f shell in the core, so the edges leave out any 4f levels.", "By our own rule, a cell is partly crystallised if its cations' strongest Bragg peak is over half a perfect crystal's. Glassy ones have 0.15 to 0.4 of it, and some lie between.", "The hybrid's gaps of these glasses can miss those of real films by about 2 eV either way. Silica's is 9.9 eV against a measured 8.9 (Afanas'ev and Stesmans, 2000), and MgO's barriers on GaN are 2.3 eV for holes and 0.1 for electrons, against a measured 1.2 and 2.8 (Supardan and colleagues, 2019)."], "quench_ps": 13.8, "partly_crystallised": false, "strongest_bragg_peak_of_the_cations": 0.396, "barriers_ev": {"electrons": -0.819, "holes": 1.814}, "r2scan_gap_at_one_k_point_ev": 1.425, "largest_force_left_ev_angstrom": 0.124, "structure_from_learned_potential": {"lattice_angstrom": [[9.228, 5.328, 0.0], [-9.228, 5.328, 0.0], [0.0, 0.0, 49.646]], "sites_fractional": [["Si", 0.9978, 0.499, 0.5406], ["Si", 0.1605, 0.8321, 0.5523], ["Si", 0.9999, 0.0024, 0.5524], ["Si", 0.1692, 0.3434, 0.5521], ["Si", 0.3312, 0.6669, 0.5519], ["Si", 0.3317, 0.1693, 0.5546], ["Si", 0.4986, 0.5079, 0.5531], ["Si", 0.6691, 0.8363, 0.5534], ["Si", 0.4963, 0.9977, 0.5542], ["Si", 0.6671, 0.33, 0.5542], ["Si", 0.833, 0.6669, 0.5528], ["Si", 0.8345, 0.1671, 0.5525], ["C", 0.1653, 0.6682, 0.5383], ["C", 0.3306, 0.0001, 0.5408], ["C", 0.1673, 0.1716, 0.5404], ["C", 0.3338, 0.5041, 0.5384], ["C", 0.5, 0.8341, 0.5403], ["C", 0.5012, 0.3362, 0.5415], ["C", 0.6686, 0.6696, 0.5399], ["C", 0.8335, 0.0015, 0.5395], ["C", 0.6649, 0.1645, 0.5404], ["C", 0.8297, 0.4989, 0.5393], ["C", 0.9974, 0.8337, 0.5393], ["C", 0.9984, 0.332, 0.5379], ["Si", 0.168, 0.6684, 0.5001], ["Si", 0.333, 0.0007, 0.5022], ["Si", 0.1675, 0.1676, 0.502], ["Si", 0.3342, 0.5007, 0.5011], ["Si", 0.5008, 0.8338, 0.502], ["Si", 0.4996, 0.3333, 0.5025], ["Si", 0.667, 0.6678, 0.5018], ["Si", 0.8327, 0.9997, 0.5016], ["Si", 0.6653, 0.1653, 0.502], ["Si", 0.8308, 0.4996, 0.5004], ["Si", 0.9994, 0.834, 0.5015], ["Si", 0.9996, 0.3314, 0.5], ["C", 0.1667, 0.5, 0.4887], ["C", 0.3333, 0.8333, 0.4887], ["C", 0.1667, 1.0, 0.4887], ["C", 0.3333, 0.3333, 0.4887], ["C", 0.5, 0.6667, 0.4887], ["C", 0.5, 0.1667, 0.4887], ["C", 0.6667, 0.5, 0.4887], ["C", 0.8333, 0.8333, 0.4887], ["C", 0.6667, 1.0, 0.4887], ["C", 0.8333, 0.3333, 0.4887], ["C", 0.0, 0.6667, 0.4887], ["C", 0.0, 0.1667, 0.4887], ["Si", 0.1667, 0.5, 0.4506], ["Si", 0.3333, 0.8333, 0.4506], ["Si", 0.1667, 1.0, 0.4506], ["Si", 0.3333, 0.3333, 0.4506], ["Si", 0.5, 0.6667, 0.4506], ["Si", 0.5, 0.1667, 0.4506], ["Si", 0.6667, 0.5, 0.4506], ["Si", 0.8333, 0.8333, 0.4506], ["Si", 0.6667, 1.0, 0.4506], ["Si", 0.8333, 0.3333, 0.4506], ["Si", 0.0, 0.6667, 0.4506], ["Si", 0.0, 0.1667, 0.4506], ["C", 0.1667, 0.6667, 0.4379], ["C", 0.3333, 0.0, 0.4379], ["C", 0.1667, 0.1667, 0.4379], ["C", 0.3333, 0.5, 0.4379], ["C", 0.5, 0.8333, 0.4379], ["C", 0.5, 0.3333, 0.4379], ["C", 0.6667, 0.6667, 0.4379], ["C", 0.8333, 0.0, 0.4379], ["C", 0.6667, 0.1667, 0.4379], ["C", 0.8333, 0.5, 0.4379], ["C", 0.0, 0.8333, 0.4379], ["C", 0.0, 0.3333, 0.4379], ["Si", 0.1667, 0.6667, 0.3998], ["Si", 0.3333, 0.0, 0.3998], ["Si", 0.1667, 0.1667, 0.3998], ["Si", 0.3333, 0.5, 0.3998], ["Si", 0.5, 0.8333, 0.3998], ["Si", 0.5, 0.3333, 0.3998], ["Si", 0.6667, 0.6667, 0.3998], ["Si", 0.8333, 0.0, 0.3998], ["Si", 0.6667, 0.1667, 0.3998], ["Si", 0.8333, 0.5, 0.3998], ["Si", 0.0, 0.8333, 0.3998], ["Si", 0.0, 0.3333, 0.3998], ["C", 1.0, 0.5, 0.3873], ["C", 0.1667, 0.8333, 0.3873], ["C", 0.0, 0.0, 0.3873], ["C", 0.1667, 0.3333, 0.3873], ["C", 0.3333, 0.6667, 0.3873], ["C", 0.3333, 0.1667, 0.3873], ["C", 0.5, 0.5, 0.3873], ["C", 0.6667, 0.8333, 0.3873], ["C", 0.5, 1.0, 0.3873], ["C", 0.6667, 0.3333, 0.3873], ["C", 0.8333, 0.6667, 0.3873], ["C", 0.8333, 0.1667, 0.3873], ["Si", 1.0, 0.5, 0.3491], ["Si", 0.1667, 0.8333, 0.3491], ["Si", 0.0, 0.0, 0.3491], ["Si", 0.1667, 0.3333, 0.3491], ["Si", 0.3333, 0.6667, 0.3491], ["Si", 0.3333, 0.1667, 0.3491], ["Si", 0.5, 0.5, 0.3491], ["Si", 0.6667, 0.8333, 0.3491], ["Si", 0.5, 1.0, 0.3491], ["Si", 0.6667, 0.3333, 0.3491], ["Si", 0.8333, 0.6667, 0.3491], ["Si", 0.8333, 0.1667, 0.3491], ["C", 0.1667, 0.6667, 0.3364], ["C", 0.3333, 0.0, 0.3364], ["C", 0.1667, 0.1667, 0.3364], ["C", 0.3333, 0.5, 0.3364], ["C", 0.5, 0.8333, 0.3364], ["C", 0.5, 0.3333, 0.3364], ["C", 0.6667, 0.6667, 0.3364], ["C", 0.8333, 0.0, 0.3364], ["C", 0.6667, 0.1667, 0.3364], ["C", 0.8333, 0.5, 0.3364], ["C", 0.0, 0.8333, 0.3364], ["C", 0.0, 0.3333, 0.3364], ["H", 0.1667, 0.6667, 0.3149], ["H", 0.3333, 0.0, 0.3149], ["H", 0.1667, 0.1667, 0.3149], ["H", 0.3333, 0.5, 0.3149], ["H", 0.5, 0.8333, 0.3149], ["H", 0.5, 0.3333, 0.3149], ["H", 0.6667, 0.6667, 0.3149], ["H", 0.8333, 0.0, 0.3149], ["H", 0.6667, 0.1667, 0.3149], ["H", 0.8333, 0.5, 0.3149], ["H", 0.0, 0.8333, 0.3149], ["H", 0.0, 0.3333, 0.3149], ["Si", 0.9993, 0.4986, 0.0067], ["Si", 0.1604, 0.8252, 0.9985], ["Si", 0.0043, 0.0017, 0.9982], ["Si", 0.1714, 0.344, 0.0003], ["Si", 0.3385, 0.6684, 0.0008], ["Si", 0.3368, 0.1675, 0.9972], ["Si", 0.5026, 0.5028, 0.9996], ["Si", 0.6738, 0.838, 0.9981], ["Si", 0.5003, 0.997, 0.9982], ["Si", 0.6714, 0.3266, 0.9985], ["Si", 0.8291, 0.6608, 0.9978], ["Si", 0.8436, 0.1697, 0.0], ["C", 0.1691, 0.6666, 0.0134], ["C", 0.3308, 0.9969, 0.0107], ["C", 0.1712, 0.1718, 0.011], ["C", 0.3378, 0.5031, 0.0135], ["C", 0.5043, 0.8349, 0.0122], ["C", 0.5041, 0.3325, 0.0111], ["C", 0.669, 0.6685, 0.0121], ["C", 0.8391, 0.0014, 0.0124], ["C", 0.6692, 0.1623, 0.012], ["C", 0.8314, 0.4975, 0.0129], ["C", 0.998, 0.8302, 0.0113], ["C", 0.0039, 0.3351, 0.0147], ["Si", 0.1674, 0.6674, 0.0515], ["Si", 0.3326, 0.9998, 0.0496], ["Si", 0.1678, 0.1676, 0.0498], ["Si", 0.3345, 0.5006, 0.051], ["Si", 0.5015, 0.834, 0.0503], ["Si", 0.5004, 0.3327, 0.0498], ["Si", 0.6673, 0.6676, 0.0501], ["Si", 0.834, 0.9996, 0.0502], ["Si", 0.6665, 0.1653, 0.0502], ["Si", 0.8321, 0.4996, 0.0511], ["Si", 0.9992, 0.8331, 0.0498], ["Si", 0.0005, 0.333, 0.052], ["C", 0.1667, 0.5, 0.0633], ["C", 0.3333, 0.8333, 0.0633], ["C", 0.1667, 1.0, 0.0633], ["C", 0.3333, 0.3333, 0.0633], ["C", 0.5, 0.6667, 0.0633], ["C", 0.5, 0.1667, 0.0633], ["C", 0.6667, 0.5, 0.0633], ["C", 0.8333, 0.8333, 0.0633], ["C", 0.6667, 1.0, 0.0633], ["C", 0.8333, 0.3333, 0.0633], ["C", 0.0, 0.6667, 0.0633], ["C", 0.0, 0.1667, 0.0633], ["Si", 0.1667, 0.5, 0.1014], ["Si", 0.3333, 0.8333, 0.1014], ["Si", 0.1667, 1.0, 0.1014], ["Si", 0.3333, 0.3333, 0.1014], ["Si", 0.5, 0.6667, 0.1014], ["Si", 0.5, 0.1667, 0.1014], ["Si", 0.6667, 0.5, 0.1014], ["Si", 0.8333, 0.8333, 0.1014], ["Si", 0.6667, 1.0, 0.1014], ["Si", 0.8333, 0.3333, 0.1014], ["Si", 0.0, 0.6667, 0.1014], ["Si", 0.0, 0.1667, 0.1014], ["C", 0.1667, 0.6667, 0.1141], ["C", 0.3333, 0.0, 0.1141], ["C", 0.1667, 0.1667, 0.1141], ["C", 0.3333, 0.5, 0.1141], ["C", 0.5, 0.8333, 0.1141], ["C", 0.5, 0.3333, 0.1141], ["C", 0.6667, 0.6667, 0.1141], ["C", 0.8333, 0.0, 0.1141], ["C", 0.6667, 0.1667, 0.1141], ["C", 0.8333, 0.5, 0.1141], ["C", 0.0, 0.8333, 0.1141], ["C", 0.0, 0.3333, 0.1141], ["Si", 0.1667, 0.6667, 0.1522], ["Si", 0.3333, 0.0, 0.1522], ["Si", 0.1667, 0.1667, 0.1522], ["Si", 0.3333, 0.5, 0.1522], ["Si", 0.5, 0.8333, 0.1522], ["Si", 0.5, 0.3333, 0.1522], ["Si", 0.6667, 0.6667, 0.1522], ["Si", 0.8333, 0.0, 0.1522], ["Si", 0.6667, 0.1667, 0.1522], ["Si", 0.8333, 0.5, 0.1522], ["Si", 0.0, 0.8333, 0.1522], ["Si", 0.0, 0.3333, 0.1522], ["C", 1.0, 0.5, 0.1647], ["C", 0.1667, 0.8333, 0.1647], ["C", 0.0, 0.0, 0.1647], ["C", 0.1667, 0.3333, 0.1647], ["C", 0.3333, 0.6667, 0.1647], ["C", 0.3333, 0.1667, 0.1647], ["C", 0.5, 0.5, 0.1647], ["C", 0.6667, 0.8333, 0.1647], ["C", 0.5, 1.0, 0.1647], ["C", 0.6667, 0.3333, 0.1647], ["C", 0.8333, 0.6667, 0.1647], ["C", 0.8333, 0.1667, 0.1647], ["Si", 1.0, 0.5, 0.2029], ["Si", 0.1667, 0.8333, 0.2029], ["Si", 0.0, 0.0, 0.2029], ["Si", 0.1667, 0.3333, 0.2029], ["Si", 0.3333, 0.6667, 0.2029], ["Si", 0.3333, 0.1667, 0.2029], ["Si", 0.5, 0.5, 0.2029], ["Si", 0.6667, 0.8333, 0.2029], ["Si", 0.5, 1.0, 0.2029], ["Si", 0.6667, 0.3333, 0.2029], ["Si", 0.8333, 0.6667, 0.2029], ["Si", 0.8333, 0.1667, 0.2029], ["C", 0.1667, 0.6667, 0.2156], ["C", 0.3333, 0.0, 0.2156], ["C", 0.1667, 0.1667, 0.2156], ["C", 0.3333, 0.5, 0.2156], ["C", 0.5, 0.8333, 0.2156], ["C", 0.5, 0.3333, 0.2156], ["C", 0.6667, 0.6667, 0.2156], ["C", 0.8333, 0.0, 0.2156], ["C", 0.6667, 0.1667, 0.2156], ["C", 0.8333, 0.5, 0.2156], ["C", 0.0, 0.8333, 0.2156], ["C", 0.0, 0.3333, 0.2156], ["H", 0.1667, 0.6667, 0.2371], ["H", 0.3333, 0.0, 0.2371], ["H", 0.1667, 0.1667, 0.2371], ["H", 0.3333, 0.5, 0.2371], ["H", 0.5, 0.8333, 0.2371], ["H", 0.5, 0.3333, 0.2371], ["H", 0.6667, 0.6667, 0.2371], ["H", 0.8333, 0.0, 0.2371], ["H", 0.6667, 0.1667, 0.2371], ["H", 0.8333, 0.5, 0.2371], ["H", 0.0, 0.8333, 0.2371], ["H", 0.0, 0.3333, 0.2371], ["O", 0.3214, 0.3996, 0.6557], ["O", 0.0587, 0.2079, 0.6957], ["O", 0.8366, 0.6534, 0.5856], ["O", 0.3725, 0.927, 0.8307], ["O", 0.0647, 0.3082, 0.9044], ["O", 0.3989, 0.6871, 0.6989], ["Ba", 0.7079, 0.3323, 0.6812], ["Nd", 0.5369, 0.5805, 0.6847], ["O", 0.1424, 0.8091, 0.5847], ["Nd", 0.2746, 0.9686, 0.6181], ["O", 0.668, 0.1328, 0.7726], ["Nd", 0.1149, 0.5494, 0.946], ["O", 0.36, 0.1266, 0.7869], ["Ba", 0.6425, 0.5342, 0.8569], ["Nd", 0.6884, 0.14, 0.6182], ["Ba", 0.2675, 0.6356, 0.7477], ["O", 0.7593, 0.7251, 0.7109], ["O", 0.1477, 0.0204, 0.9041], ["O", 0.2622, 0.696, 0.9148], ["Nd", 0.9607, 0.4099, 0.8158], ["O", 0.0826, 0.9875, 0.6421], ["Nd", 0.5872, 0.412, 0.9366], ["O", 0.7371, 0.4053, 0.8206], ["Ba", 0.6813, 0.6382, 0.7591], ["O", 0.7148, 0.5687, 0.9038], ["O", 0.1313, 0.6369, 0.799], ["Ba", 0.079, 0.2101, 0.6194], ["O", 0.4921, 0.5312, 0.585], ["Ba", 0.1344, 0.4743, 0.6759], ["O", 0.2927, 0.7653, 0.6412], ["Ba", 0.7178, 0.1081, 0.9344], ["O", 0.9993, 0.5451, 0.7174], ["O", 0.6539, 0.1011, 0.7024], ["Ba", 0.5033, 0.6926, 0.9322], ["O", 0.143, 0.7898, 0.9658], ["Ba", 0.8831, 0.816, 0.9287], ["O", 0.6516, 0.6543, 0.6426], ["Ba", 0.9465, 0.0909, 0.8699], ["Nd", 0.2515, 0.1793, 0.6808], ["O", 0.4701, 0.6613, 0.8566], ["Ba", 0.2392, 0.2698, 0.8065], ["O", 0.2291, 0.8441, 0.7518], ["Nd", 0.4741, 0.7184, 0.617], ["Nd", 0.2775, 0.4556, 0.8789], ["O", 0.7573, 0.1071, 0.8334], ["O", 0.943, 0.815, 0.7661], ["Ba", 0.8137, 0.01, 0.794], ["Nd", 0.1536, 0.8802, 0.7958], ["O", 0.327, 0.6685, 0.9682], ["O", 0.1711, 0.445, 0.8362], ["O", 0.4918, 0.9945, 0.5873], ["O", 0.8946, 0.34, 0.6424], ["Nd", 0.1631, 0.2128, 0.937], ["O", 0.3405, 0.1675, 0.9637], ["O", 0.3281, 0.168, 0.5876], ["Nd", 0.4342, 0.9117, 0.6773], ["O", 0.3109, 0.6693, 0.5839], ["Ba", 0.4414, 0.0963, 0.7404], ["O", 0.855, 0.1803, 0.5849], ["O", 0.8834, 0.197, 0.9687], ["O", 0.9966, 0.9966, 0.585], ["O", 0.1704, 0.3767, 0.9681], ["O", 0.3683, 0.3054, 0.8531], ["O", 0.6771, 0.8409, 0.5866], ["O", 0.3748, 0.3937, 0.9139], ["O", 0.7517, 0.9372, 0.9002], ["O", 0.6858, 0.3188, 0.9661], ["Nd", 0.2865, 0.0719, 0.8659], ["O", 0.6829, 0.8501, 0.9656], ["Nd", 0.8544, 0.8197, 0.6161], ["O", 0.6874, 0.3322, 0.5866], ["Ba", 0.55, 0.9248, 0.8718], ["Nd", 0.0339, 0.7801, 0.7232], ["O", 0.4854, 0.3486, 0.7006], ["O", 0.4735, 0.6685, 0.7819], ["O", 0.0936, 0.0125, 0.83], ["Ba", 0.8119, 0.9817, 0.6868], ["Ba", 0.8836, 0.2735, 0.7396], ["O", 0.4932, 0.992, 0.9652], ["Nd", 0.5724, 0.1629, 0.8111], ["O", 0.6323, 0.9325, 0.646], ["Ba", 0.5292, 0.3891, 0.6184], ["O", 0.4879, 0.1326, 0.6465], ["O", 0.4554, 0.0689, 0.8978], ["O", 0.4964, 0.5076, 0.9671], ["O", 0.1614, 0.3733, 0.5834], ["Ba", 0.0329, 0.5364, 0.6034], ["O", 0.2489, 0.9658, 0.6983], ["Nd", 0.354, 0.6885, 0.8191], ["Nd", 0.3093, 0.9552, 0.9347], ["O", 0.8121, 0.6323, 0.9657], ["O", 0.0178, 0.0068, 0.9657], ["O", 0.0038, 0.2723, 0.7833]]}, "structure_after_r2scan": {"lattice_angstrom": [[9.228, 5.328, 0.0], [-9.228, 5.328, 0.0], [0.0, 0.0, 49.646]], "sites_fractional": [["Si", 0.997, 0.4975, 0.5416], ["Si", 0.1597, 0.8308, 0.5523], ["Si", 0.9986, 0.0004, 0.5525], ["Si", 0.1689, 0.3405, 0.5524], ["Si", 0.3309, 0.6645, 0.5517], ["Si", 0.3304, 0.1673, 0.5545], ["Si", 0.4982, 0.5078, 0.5531], ["Si", 0.6699, 0.8351, 0.5531], ["Si", 0.4956, 0.9954, 0.5543], ["Si", 0.664, 0.3281, 0.5543], ["Si", 0.8323, 0.6649, 0.5525], ["Si", 0.8327, 0.1654, 0.5527], ["C", 0.1645, 0.6667, 0.5384], ["C", 0.3305, 0.9988, 0.5409], ["C", 0.166, 0.1692, 0.5405], ["C", 0.3327, 0.5016, 0.5384], ["C", 0.4999, 0.8325, 0.5404], ["C", 0.4995, 0.3355, 0.5417], ["C", 0.6683, 0.6683, 0.5397], ["C", 0.8332, 0.001, 0.5395], ["C", 0.6636, 0.1632, 0.5406], ["C", 0.8287, 0.4967, 0.5395], ["C", 0.9968, 0.8324, 0.5393], ["C", 0.998, 0.331, 0.5384], ["Si", 0.1675, 0.6678, 0.5001], ["Si", 0.3329, 0.0004, 0.5023], ["Si", 0.1673, 0.1673, 0.5021], ["Si", 0.334, 0.5001, 0.5012], ["Si", 0.5009, 0.8334, 0.502], ["Si", 0.4993, 0.3331, 0.5026], ["Si", 0.6671, 0.6677, 0.5018], ["Si", 0.8326, 0.9996, 0.5017], ["Si", 0.665, 0.165, 0.5022], ["Si", 0.8309, 0.4992, 0.5004], ["Si", 0.9992, 0.8338, 0.5015], ["Si", 0.9996, 0.3315, 0.5002], ["C", 0.1667, 0.5, 0.4887], ["C", 0.3333, 0.8333, 0.4887], ["C", 0.1667, 1.0, 0.4887], ["C", 0.3333, 0.3333, 0.4887], ["C", 0.5, 0.6667, 0.4887], ["C", 0.5, 0.1667, 0.4887], ["C", 0.6667, 0.5, 0.4887], ["C", 0.8333, 0.8333, 0.4887], ["C", 0.6667, 1.0, 0.4887], ["C", 0.8333, 0.3333, 0.4887], ["C", 0.0, 0.6667, 0.4887], ["C", 0.0, 0.1667, 0.4887], ["Si", 0.1667, 0.5, 0.4506], ["Si", 0.3333, 0.8333, 0.4506], ["Si", 0.1667, 1.0, 0.4506], ["Si", 0.3333, 0.3333, 0.4506], ["Si", 0.5, 0.6667, 0.4506], ["Si", 0.5, 0.1667, 0.4506], ["Si", 0.6667, 0.5, 0.4506], ["Si", 0.8333, 0.8333, 0.4506], ["Si", 0.6667, 1.0, 0.4506], ["Si", 0.8333, 0.3333, 0.4506], ["Si", 0.0, 0.6667, 0.4506], ["Si", 0.0, 0.1667, 0.4506], ["C", 0.1667, 0.6667, 0.4379], ["C", 0.3333, 0.0, 0.4379], ["C", 0.1667, 0.1667, 0.4379], ["C", 0.3333, 0.5, 0.4379], ["C", 0.5, 0.8333, 0.4379], ["C", 0.5, 0.3333, 0.4379], ["C", 0.6667, 0.6667, 0.4379], ["C", 0.8333, 0.0, 0.4379], ["C", 0.6667, 0.1667, 0.4379], ["C", 0.8333, 0.5, 0.4379], ["C", 0.0, 0.8333, 0.4379], ["C", 0.0, 0.3333, 0.4379], ["Si", 0.1667, 0.6667, 0.3998], ["Si", 0.3333, 0.0, 0.3998], ["Si", 0.1667, 0.1667, 0.3998], ["Si", 0.3333, 0.5, 0.3998], ["Si", 0.5, 0.8333, 0.3998], ["Si", 0.5, 0.3333, 0.3998], ["Si", 0.6667, 0.6667, 0.3998], ["Si", 0.8333, 0.0, 0.3998], ["Si", 0.6667, 0.1667, 0.3998], ["Si", 0.8333, 0.5, 0.3998], ["Si", 0.0, 0.8333, 0.3998], ["Si", 0.0, 0.3333, 0.3998], ["C", 1.0, 0.5, 0.3873], ["C", 0.1667, 0.8333, 0.3873], ["C", 0.0, 0.0, 0.3873], ["C", 0.1667, 0.3333, 0.3873], ["C", 0.3333, 0.6667, 0.3873], ["C", 0.3333, 0.1667, 0.3873], ["C", 0.5, 0.5, 0.3873], ["C", 0.6667, 0.8333, 0.3873], ["C", 0.5, 1.0, 0.3873], ["C", 0.6667, 0.3333, 0.3873], ["C", 0.8333, 0.6667, 0.3873], ["C", 0.8333, 0.1667, 0.3873], ["Si", 1.0, 0.5, 0.3491], ["Si", 0.1667, 0.8333, 0.3491], ["Si", 0.0, 0.0, 0.3491], ["Si", 0.1667, 0.3333, 0.3491], ["Si", 0.3333, 0.6667, 0.3491], ["Si", 0.3333, 0.1667, 0.3491], ["Si", 0.5, 0.5, 0.3491], ["Si", 0.6667, 0.8333, 0.3491], ["Si", 0.5, 1.0, 0.3491], ["Si", 0.6667, 0.3333, 0.3491], ["Si", 0.8333, 0.6667, 0.3491], ["Si", 0.8333, 0.1667, 0.3491], ["C", 0.1667, 0.6667, 0.3364], ["C", 0.3333, 0.0, 0.3364], ["C", 0.1667, 0.1667, 0.3364], ["C", 0.3333, 0.5, 0.3364], ["C", 0.5, 0.8333, 0.3364], ["C", 0.5, 0.3333, 0.3364], ["C", 0.6667, 0.6667, 0.3364], ["C", 0.8333, 0.0, 0.3364], ["C", 0.6667, 0.1667, 0.3364], ["C", 0.8333, 0.5, 0.3364], ["C", 0.0, 0.8333, 0.3364], ["C", 0.0, 0.3333, 0.3364], ["H", 0.1667, 0.6667, 0.3149], ["H", 0.3333, 0.0, 0.3149], ["H", 0.1667, 0.1667, 0.3149], ["H", 0.3333, 0.5, 0.3149], ["H", 0.5, 0.8333, 0.3149], ["H", 0.5, 0.3333, 0.3149], ["H", 0.6667, 0.6667, 0.3149], ["H", 0.8333, 0.0, 0.3149], ["H", 0.6667, 0.1667, 0.3149], ["H", 0.8333, 0.5, 0.3149], ["H", 0.0, 0.8333, 0.3149], ["H", 0.0, 0.3333, 0.3149], ["Si", 0.9989, 0.4986, 0.0091], ["Si", 0.1578, 0.8248, 0.998], ["Si", 0.0029, 0.0019, 0.9982], ["Si", 0.1716, 0.3403, 0.0007], ["Si", 0.3348, 0.6657, 0.9996], ["Si", 0.3367, 0.1683, 0.9981], ["Si", 0.5012, 0.5043, 0.0003], ["Si", 0.6727, 0.8384, 0.9984], ["Si", 0.5004, 0.9964, 0.9987], ["Si", 0.6691, 0.325, 0.9987], ["Si", 0.8266, 0.6609, 0.9984], ["Si", 0.8413, 0.1713, 0.0001], ["C", 0.1675, 0.6667, 0.0129], ["C", 0.3304, 0.9965, 0.0105], ["C", 0.1703, 0.1697, 0.0115], ["C", 0.3356, 0.5024, 0.0136], ["C", 0.5012, 0.8324, 0.0118], ["C", 0.5037, 0.3338, 0.0113], ["C", 0.6679, 0.6692, 0.0125], ["C", 0.8383, 0.0029, 0.0122], ["C", 0.6678, 0.1621, 0.0124], ["C", 0.8307, 0.4967, 0.0127], ["C", 0.9963, 0.8301, 0.0111], ["C", 0.0041, 0.3352, 0.0146], ["Si", 0.1677, 0.6676, 0.0515], ["Si", 0.3322, 0.9995, 0.0496], ["Si", 0.1678, 0.1672, 0.05], ["Si", 0.3344, 0.5007, 0.0509], ["Si", 0.5009, 0.833, 0.05], ["Si", 0.5003, 0.3328, 0.0499], ["Si", 0.6672, 0.6681, 0.0502], ["Si", 0.8338, 0.9998, 0.0501], ["Si", 0.666, 0.1648, 0.0503], ["Si", 0.8316, 0.4993, 0.0514], ["Si", 0.9989, 0.8332, 0.0497], ["Si", 0.0006, 0.3327, 0.0522], ["C", 0.1667, 0.5, 0.0633], ["C", 0.3333, 0.8333, 0.0633], ["C", 0.1667, 1.0, 0.0633], ["C", 0.3333, 0.3333, 0.0633], ["C", 0.5, 0.6667, 0.0633], ["C", 0.5, 0.1667, 0.0633], ["C", 0.6667, 0.5, 0.0633], ["C", 0.8333, 0.8333, 0.0633], ["C", 0.6667, 1.0, 0.0633], ["C", 0.8333, 0.3333, 0.0633], ["C", 0.0, 0.6667, 0.0633], ["C", 0.0, 0.1667, 0.0633], ["Si", 0.1667, 0.5, 0.1014], ["Si", 0.3333, 0.8333, 0.1014], ["Si", 0.1667, 1.0, 0.1014], ["Si", 0.3333, 0.3333, 0.1014], ["Si", 0.5, 0.6667, 0.1014], ["Si", 0.5, 0.1667, 0.1014], ["Si", 0.6667, 0.5, 0.1014], ["Si", 0.8333, 0.8333, 0.1014], ["Si", 0.6667, 1.0, 0.1014], ["Si", 0.8333, 0.3333, 0.1014], ["Si", 0.0, 0.6667, 0.1014], ["Si", 0.0, 0.1667, 0.1014], ["C", 0.1667, 0.6667, 0.1141], ["C", 0.3333, 0.0, 0.1141], ["C", 0.1667, 0.1667, 0.1141], ["C", 0.3333, 0.5, 0.1141], ["C", 0.5, 0.8333, 0.1141], ["C", 0.5, 0.3333, 0.1141], ["C", 0.6667, 0.6667, 0.1141], ["C", 0.8333, 0.0, 0.1141], ["C", 0.6667, 0.1667, 0.1141], ["C", 0.8333, 0.5, 0.1141], ["C", 0.0, 0.8333, 0.1141], ["C", 0.0, 0.3333, 0.1141], ["Si", 0.1667, 0.6667, 0.1522], ["Si", 0.3333, 0.0, 0.1522], ["Si", 0.1667, 0.1667, 0.1522], ["Si", 0.3333, 0.5, 0.1522], ["Si", 0.5, 0.8333, 0.1522], ["Si", 0.5, 0.3333, 0.1522], ["Si", 0.6667, 0.6667, 0.1522], ["Si", 0.8333, 0.0, 0.1522], ["Si", 0.6667, 0.1667, 0.1522], ["Si", 0.8333, 0.5, 0.1522], ["Si", 0.0, 0.8333, 0.1522], ["Si", 0.0, 0.3333, 0.1522], ["C", 1.0, 0.5, 0.1647], ["C", 0.1667, 0.8333, 0.1647], ["C", 0.0, 0.0, 0.1647], ["C", 0.1667, 0.3333, 0.1647], ["C", 0.3333, 0.6667, 0.1647], ["C", 0.3333, 0.1667, 0.1647], ["C", 0.5, 0.5, 0.1647], ["C", 0.6667, 0.8333, 0.1647], ["C", 0.5, 1.0, 0.1647], ["C", 0.6667, 0.3333, 0.1647], ["C", 0.8333, 0.6667, 0.1647], ["C", 0.8333, 0.1667, 0.1647], ["Si", 1.0, 0.5, 0.2029], ["Si", 0.1667, 0.8333, 0.2029], ["Si", 0.0, 0.0, 0.2029], ["Si", 0.1667, 0.3333, 0.2029], ["Si", 0.3333, 0.6667, 0.2029], ["Si", 0.3333, 0.1667, 0.2029], ["Si", 0.5, 0.5, 0.2029], ["Si", 0.6667, 0.8333, 0.2029], ["Si", 0.5, 1.0, 0.2029], ["Si", 0.6667, 0.3333, 0.2029], ["Si", 0.8333, 0.6667, 0.2029], ["Si", 0.8333, 0.1667, 0.2029], ["C", 0.1667, 0.6667, 0.2156], ["C", 0.3333, 0.0, 0.2156], ["C", 0.1667, 0.1667, 0.2156], ["C", 0.3333, 0.5, 0.2156], ["C", 0.5, 0.8333, 0.2156], ["C", 0.5, 0.3333, 0.2156], ["C", 0.6667, 0.6667, 0.2156], ["C", 0.8333, 0.0, 0.2156], ["C", 0.6667, 0.1667, 0.2156], ["C", 0.8333, 0.5, 0.2156], ["C", 0.0, 0.8333, 0.2156], ["C", 0.0, 0.3333, 0.2156], ["H", 0.1667, 0.6667, 0.2371], ["H", 0.3333, 0.0, 0.2371], ["H", 0.1667, 0.1667, 0.2371], ["H", 0.3333, 0.5, 0.2371], ["H", 0.5, 0.8333, 0.2371], ["H", 0.5, 0.3333, 0.2371], ["H", 0.6667, 0.6667, 0.2371], ["H", 0.8333, 0.0, 0.2371], ["H", 0.6667, 0.1667, 0.2371], ["H", 0.8333, 0.5, 0.2371], ["H", 0.0, 0.8333, 0.2371], ["H", 0.0, 0.3333, 0.2371], ["O", 0.3025, 0.3708, 0.656], ["O", 0.0455, 0.1819, 0.6973], ["O", 0.8348, 0.6489, 0.5854], ["O", 0.3823, 0.8849, 0.8273], ["O", 0.0599, 0.302, 0.9095], ["O", 0.3881, 0.6723, 0.6942], ["Ba", 0.6843, 0.3031, 0.6806], ["Nd", 0.5159, 0.5568, 0.6833], ["O", 0.1416, 0.8078, 0.5847], ["Nd", 0.2741, 0.969, 0.6169], ["O", 0.6806, 0.1166, 0.7719], ["Nd", 0.1108, 0.5075, 0.9427], ["O", 0.3698, 0.1026, 0.7885], ["Ba", 0.6241, 0.4882, 0.8603], ["Nd", 0.6834, 0.1475, 0.6167], ["Ba", 0.293, 0.6198, 0.7465], ["O", 0.7109, 0.6982, 0.7119], ["O", 0.1523, 0.017, 0.9067], ["O", 0.2568, 0.6184, 0.9091], ["Nd", 0.9639, 0.3849, 0.8132], ["O", 0.0816, 0.9776, 0.6416], ["Nd", 0.5929, 0.4229, 0.9399], ["O", 0.7361, 0.3624, 0.8226], ["Ba", 0.6898, 0.6154, 0.7582], ["O", 0.725, 0.5571, 0.9054], ["O", 0.1326, 0.6118, 0.7991], ["Ba", 0.0643, 0.198, 0.6192], ["O", 0.4945, 0.5359, 0.5851], ["Ba", 0.123, 0.4554, 0.6755], ["O", 0.2882, 0.7647, 0.6382], ["Ba", 0.7196, 0.1009, 0.934], ["O", 0.0259, 0.5313, 0.7205], ["O", 0.638, 0.0752, 0.702], ["Ba", 0.5053, 0.6913, 0.9326], ["O", 0.1411, 0.7944, 0.9651], ["Ba", 0.8912, 0.8109, 0.9292], ["O", 0.6386, 0.661, 0.6427], ["Ba", 0.9529, 0.0911, 0.8694], ["Nd", 0.2373, 0.1583, 0.681], ["O", 0.4638, 0.6301, 0.8568], ["Ba", 0.2464, 0.241, 0.8088], ["O", 0.2573, 0.829, 0.753], ["Nd", 0.4845, 0.7362, 0.6154], ["Nd", 0.27, 0.447, 0.8816], ["O", 0.7587, 0.0744, 0.8324], ["O", 0.9649, 0.7936, 0.7654], ["Ba", 0.8153, 0.987, 0.7918], ["Nd", 0.1759, 0.859, 0.7969], ["O", 0.3153, 0.6599, 0.967], ["O", 0.1532, 0.4094, 0.8388], ["O", 0.4906, 0.988, 0.5876], ["O", 0.8811, 0.3356, 0.6431], ["Nd", 0.1707, 0.2069, 0.937], ["O", 0.3436, 0.1716, 0.9643], ["O", 0.3261, 0.1638, 0.5875], ["Nd", 0.4242, 0.9003, 0.675], ["O", 0.3106, 0.6649, 0.5838], ["Ba", 0.4525, 0.0859, 0.7403], ["O", 0.8493, 0.1767, 0.5852], ["O", 0.8808, 0.2084, 0.9688], ["O", 0.9941, 0.9924, 0.5851], ["O", 0.1714, 0.3633, 0.9682], ["O", 0.3586, 0.2707, 0.8557], ["O", 0.682, 0.8405, 0.5864], ["O", 0.3814, 0.3835, 0.9144], ["O", 0.7615, 0.9353, 0.8995], ["O", 0.6796, 0.3132, 0.9663], ["Nd", 0.2788, 0.0445, 0.8684], ["O", 0.6838, 0.8523, 0.9658], ["Nd", 0.8516, 0.8117, 0.6142], ["O", 0.6756, 0.3263, 0.587], ["Ba", 0.5477, 0.8935, 0.8705], ["Nd", 0.0666, 0.766, 0.7265], ["O", 0.466, 0.328, 0.7009], ["O", 0.4771, 0.6332, 0.7833], ["O", 0.1131, 0.9825, 0.8313], ["Ba", 0.7883, 0.9487, 0.6848], ["Ba", 0.9021, 0.2525, 0.7375], ["O", 0.4971, 0.9925, 0.9656], ["Nd", 0.5794, 0.1283, 0.8106], ["O", 0.626, 0.9414, 0.644], ["Ba", 0.5141, 0.3856, 0.6178], ["O", 0.4763, 0.1242, 0.6464], ["O", 0.4367, 0.0182, 0.8985], ["O", 0.494, 0.513, 0.9679], ["O", 0.1619, 0.3653, 0.5841], ["Ba", 0.0538, 0.5481, 0.6043], ["O", 0.2514, 0.9511, 0.6992], ["Nd", 0.3475, 0.6474, 0.819], ["Nd", 0.3145, 0.9712, 0.9389], ["O", 0.8032, 0.6281, 0.9664], ["O", 0.0186, 0.0102, 0.9656], ["O", 0.01, 0.2479, 0.7829]]}, "definitions": "The barrier for holes is the channel's valence edge less the insulator's, and that for electrons is the insulator's conduction edge less the channel's. By our own rule, the glass's valence edge passes over one filled level for every 20 anions, which in oxides usually puts it 0.2 to 0.7 eV under the highest, and with nitrogen can put it further. Its conduction edge passes over up to as many empty levels that are spread over fewer than ten atoms.", "run_times": ["r²SCAN and HSE06 on the channel's crystal in our DFT code (8 atoms): 8 s on 16 vCPUs (Intel Xeon).", "melt, quench and vibrations of the glass with PET-MAD, 6 runs (90 atoms): 1,084 to 1,585 s each on 4 vCPUs (AMD EPYC).", "r²SCAN relaxation of the glass in our DFT code, 6 runs (90 atoms): 203 to 936 s each on 16 vCPUs (AMD EPYC, Intel Xeon).", "levels of the glass in our DFT code, once with HSE06 and twice with dielectric-dependent PBE0, 6 runs (90 atoms): 260 to 542 s each on 16 vCPUs (AMD EPYC).", "melt and quench of the insulator on the channel with PET-MAD, 10 runs (261 atoms): 776 to 1,365 s each on 16 vCPUs (AMD EPYC, Intel Xeon).", "r²SCAN relaxation of the stack in our DFT code, 10 runs (357 atoms): 245 to 830 s each on 16 vCPUs (AMD EPYC, Intel Xeon)."]}